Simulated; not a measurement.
{"formula": "Ag4MnSb2S6", "space_group": "P2_1/c", "property": "surface energy and band edges", "of": {"face": "(1 1 -1)", "termination": "S, with half a plane of S at 0.46 Å and Sb at 1.05 Å beneath it as cut"}, "method": {"name": "r²SCAN on a slab", "program": "dft"}, "notes": ["The cut isn't flat, but goes round some atoms.", "The slab is bare and stoichiometric. A learned potential (PET-OMat) chose its cut and starting positions, from which r²SCAN relaxed it, with its middle held.", "The values leave out spin–orbit coupling.", "The remaining notes are on the crystal's structure and ground state.", "r²SCAN can choose the wrong magnetic order, or give one to a crystal that really has none."], "caution": "Some of these results are doubtful; see the notes after them.", "structure": {"cell": {"a": 6.667, "b": 8.03, "c": 12.294, "beta": 120.91}, "sites": [["Ag", "4e", 0.2491, 0.2009, 0.3198], ["Ag", "4e", 0.2595, 0.5336, 0.022], ["Mn", "2a", 0, 0, 0], ["Sb", "4e", 0.3436, 0.6548, 0.3116], ["S", "4e", 0.101, 0.592, 0.7236], ["S", "4e", 0.2591, 0.2374, 0.6039], ["S", "4e", 0.3463, 0.6747, 0.514]], "relaxed_in": "r²SCAN", "starting_structure": "a measured one from the Crystallography Open Database", "slab": {"atoms": 104, "thickness_A": 20.5, "surface_cell": {"a": 10.44, "b": 10.55, "gamma": 91.2}}}, "values": {"surface_energy_J_per_m2": null, "ionisation_energy_eV": null, "electron_affinity_eV": null}, "ground_state": {"method": "r²SCAN", "program": "dft", "energy_above_hull_meV_per_atom": 17, "magnetic_order": "antiferromagnetic"}, "notes_on_the_results": {"notes": ["More than 3.5 Å below the face, neighbouring atoms move 0.8 Å against each other as the slab relaxes, so it may no longer be a piece of this crystal. So its figures are unreliable, and none is given as a value.", "The cut breaks 3.6 Ag–S (2.69 to 2.73 Å) and 3.6 Mn–S (2.61 to 2.63 Å) bonds per nm², besides 3.6 Ag–S (3.40 Å) contacts, for the two new faces together.", "The remaining notes are on the crystal's structure and ground state.", "Without a U, the gap in r²SCAN of a compound with moments on an open d shell can be several times too narrow."], "on_the_method": {"known_error": "None applies, since it gives no value."}}, "run_times": {"this_property": ["The learned potential PET-OMat, first guess at the structure, which DFT may not use (26 atoms): 8 s on 4 vCPUs (Intel Xeon).", "The learned potential PET-OMat, screening and relaxations of candidate slabs, 4 runs: from 83 s (at most 96 atoms, 1 face) to 8.4 min (at most 96 atoms, 12 faces) on 16 vCPUs (AMD EPYC), summing to 15 min.", "r²SCAN relaxation in a fixed cell, 7 runs (spin-polarised, cell with vacuum): from 38 s (26 atoms, 6 k-points, 6 steps) to 3.1 min (104 atoms, 4 k-points, 7 steps) on 16 vCPUs (AMD EPYC), summing to 13 min.", "r²SCAN single point, 12 runs (spin-polarised): from 12 s (26 atoms, 4 k-points, cell with vacuum) to 79 s (104 atoms, 4 k-points, cell with vacuum) on 16 vCPUs, summing to 7.5 min.", "r²SCAN single point with band energies, 4 runs (spin-polarised): from 12 s (26 atoms, 12 k-points, bands at 1 k-point) to 4.7 min (104 atoms, 4 k-points, bands at 14 k-points, cell with vacuum) on 16 vCPUs (AMD EPYC), summing to 11 min.", "HSE06 single point with band energies (26 atoms, 12 k-points, bands at 5 k-points, spin-polarised): 87 s on 16 vCPUs (AMD EPYC).", "HSE06 single point, 2 runs (26 atoms, 4 k-points, spin-polarised, cell with vacuum): 64 to 87 s each on 16 vCPUs (AMD EPYC).", "Together these used 13 vCPU-hours.", "These runs were for 4 cuts of its faces together."]}}